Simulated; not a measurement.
{"formula": "VOF3", "space_group": "Cmc2_1", "property": "relaxed structure and formation energy", "method": {"name": "r²SCAN+rVV10", "program": "dft", "known_error": "On layered crystals in our tests, it missed measured formation enthalpies by 0.08 eV per atom and volumes by 1.9% on average; but in 131 F-rich crystals, r²SCAN+rVV10, mostly without a U, made every volume smaller than the measured one, by 6% on average. Its competing phases and elements may have used any of our builds. Put on one zero, their energies agreed within 0.13 meV per atom in nine of ten, but about one magnetic run in fifty ended in another state."}, "notes": ["The hull is built from a list of measured and predicted phases of these elements, in the same method. Most of those were relaxed by a learned potential and then loosely by DFT, which in a few left the potential's cell as it was.", "In our tests the cohesive energies of 22 transition metals missed by 0.4 eV per atom on average, and a compound carries its elements' errors in proportion.", "A label such as F1 counts that element's sites, in the structure's order.", "The formation energy is relative to bcc V, O₂ molecules and F₂ molecules.", "In our tests on thirteen oxides of pentavalent V, the gap in r²SCAN was from 13% narrower than the measured one to 30% wider, and more often wider."], "structure": {"cell": {"a": 7.868, "b": 5.531, "c": 5.521}, "sites": [["V", "4a", 0, 0.2224, 0], ["O", "4a", 0, 0.0189, 0.2051], ["F", "4a", 0, 0.4925, 0.1669], ["F", "8b", 0.2114, 0.2446, 0.912]], "relaxed_in": "r²SCAN+rVV10", "before_relaxation": {"source": "a calculated one from the Materials Project", "space_group": "P2_1", "cell": {"a": 5.521, "b": 5.4, "c": 5.584, "beta": 119.09}, "sites": [["V", "2a", 0.2241, 0, 0.2052], ["O", "2a", 0.0079, 0.1684, 0.9393], ["F", "2a", 0.0751, 0.0011, 0.4221], ["F", "2a", 0.4398, 0.8453, 0.1009], ["F", "2a", 0.4812, 0.2275, 0.4043]]}}, "values": {"formation_energy_eV_per_atom": -2.88, "energy_above_hull_meV_per_atom": 12, "cohesive_energy_eV_per_atom": 4.97, "band_gap_eV": 3.64, "gap_is_direct": false, "least_direct_gap_eV": 3.66, "density_g_per_cm3": 3.43, "volume_Å3_per_atom": 12.01, "magnetic_order": "none", "dimensions_of_bonding": 2, "is_polar": true, "nearest_neighbours_Å": {"V–O": 1.6, "V–F": 1.74}, "neighbours": {"V": "2 O at 1.60 and 2.11 Å and 4 F (2 at 1.74, 1 at 1.76 and 1 at 2.42 Å) [VO₂F₄ octahedron, uneven bonds, angles 75 to 104°]", "O": "2 V at 1.60 and 2.11 Å (174° apart)", "F1": "2 V at 1.76 and 2.42 Å (162° apart)", "F2": "1 V at 1.74 Å"}, "shortest_distances_of_other_pairs_Å": {"V–V": 3.7}, "lowest_mixture_of_other_formulas": [{"formula": "V6O5F19", "space_group": "P1", "share_of_atoms": 0.857, "formation_energy_eV_per_atom": -2.917, "structure_is_from": "the Materials Project"}, {"formula": "V2O3F4", "space_group": "C2/c", "share_of_atoms": 0.129, "formation_energy_eV_per_atom": -2.801, "structure_is_from": "our own calculations"}, {"formula": "O2", "space_group": "C2/m", "share_of_atoms": 0.014, "formation_energy_eV_per_atom": -0.068, "structure_is_from": "the Materials Project"}], "energy_above_that_mixture_meV_per_atom": -18}, "measured": ["Measured on VOF3 (phase not stated): density 2.459 g/cm³ (293 K, pycnometry).", "Measured on VOF3 (phase not stated): density 2.46 g/cm³ (292 K).", "Measured on VOF3 (P21/c): volume 13.02 Å³/atom (183 K, diffraction)."], "notes_on_the_results": {"notes": ["DFT reaches this structure both by itself and after a learned potential has taken the relaxation's first steps. No distortion of lower symmetry was looked for, except any that an order of spins or orbitals brings, so the crystal may be unstable against one.", "The crystal's relaxation began in space group P2_1 with 10 atoms in the primitive cell, and ended within 0.03 Å of the higher symmetry of space group Cmc2_1.", "Through its 2 O and 4 F, V shares corners with 4 V (V–O/F–V 162 to 174°).", "The strongest bonds, judged by their lengths, form layers, and the shortest contact between those is F–F at 2.83 Å.", "The crystal lies 12 meV per atom above another structure of this formula, one from our own calculations in space group P2_1/c. That structure has a formation energy of −2.891 eV per atom and 12.7 Å³ per atom, and is listed with 20 atoms in its primitive cell. On its own mesh of k-points, that structure's gap is 3.8 eV in r²SCAN+rVV10.", "Another structure of this formula, one from the Materials Project in space group P2_1/c, lies 6 meV per atom above the crystal.", "No moments survive from a start with parallel spins.", "The band gap is indirect, from a point near k = (0.56, 0, 0) to a point near k = (0.67, 0.28, 0). The least direct gap lies at a point near k = (0.6, 0.27, 0). Here k is in the reciprocal axes of the conventional cell."]}, "run_times": {"relaxation_and_ground_state": ["The learned potential PET-OMat, first guess at the structure, which DFT may not use (10 atoms): 9 s on 4 vCPUs (Intel Xeon).", "r²SCAN+rVV10 single point, 2 runs (10 atoms, spin-polarised): 20 s (64 k-points) and 21 s (72 k-points) on 4 vCPUs (AMD EPYC).", "r²SCAN+rVV10 relaxation, 2 runs (10 atoms): 7 s (300 k-points, 2 steps) and 15 s (72 k-points, 12 steps) on 16 vCPUs (AMD EPYC).", "r²SCAN+rVV10 relaxation, 3 runs (10 atoms): from 8 s (48 k-points, 3 steps) to 25 s (48 k-points, 11 steps) on 4 vCPUs (AMD EPYC), summing to 42 s.", "r²SCAN+rVV10 single point with band energies (10 atoms, 72 k-points, bands at 156 k-points): 9 s on 16 vCPUs (AMD EPYC).", "r²SCAN+rVV10 single point with band energies, 2 runs (10 atoms, 72 k-points): 9 s (bands at 20 k-points) and 11 s (bands at 32 k-points) on 4 vCPUs (AMD EPYC).", "Together these used 16 vCPU-minutes."]}}